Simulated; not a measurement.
{"formula": "Ca3MnN3", "space_group": "Cmcm", "property": "surface energy and band edges", "of": {"face": "(0 0 1)", "termination": "Ca3MnN3, with Ca3MnN3 at 2.51 Å beneath it as cut"}, "method": {"name": "r²SCAN on a slab, with HSE06 for the band edges that are marked so", "program": "dft", "known_error": "Magnets with a gap are untested, and on ten faces of other crystals ionisation energies were on average 0.8 eV too low in r²SCAN and 0.4 eV off in HSE06, and up to 1.7 and 1.1 too low."}, "notes": ["The slab was started in the crystal's magnetic order, and no other was tried at the face.", "The band edges are the crystal's own, and leave out the face's states in the gap.", "The moments are sizes, for each element's outermost atoms, however deep those lie. Each is within a sphere whose radius is about 0.4 of its atom's shortest bond, so a change in that bond at the face changes the value by that alone.", "The cut breaks 14.1 Ca–N (2.51 Å) bonds per nm², for the two new faces together.", "The slab's atoms weren't shaken in DFT, so any distortion that orders the orbitals at the face may have been missed. In our tests with a U on six faces whose ions have a choice of orbitals, shaking lowered two surface energies, by 12 and 23%.", "The slab is bare and stoichiometric. A learned potential (PET-OMat) chose its cut and starting positions, from which r²SCAN relaxed it, with its middle held. A reconstruction may have been missed.", "The remaining notes are on the crystal's structure and ground state.", "r²SCAN can choose the wrong magnetic order, or give one to a crystal that really has none."], "caution": "The crystal's structure or ground state is in some doubt; see the notes after the results.", "values": {"surface_energy_J_per_m2": 0.96, "ionisation_energy_eV": 3.15, "electron_affinity_eV": 2.7, "ionisation_energy_hse06_eV": 4.01, "electron_affinity_hse06_eV": 2.47, "gap_at_face_eV": 0.2, "empty_surface_states_below_conduction_bottom_eV": 0.25, "tensile_surface_stress_averaged_over_directions_N_per_m": 1.1, "outer_atoms_move_out_from_slab_middle_A": {"Ca": -0.01, "Mn": -0.09, "N": -0.07}, "moment_within_spheres_of_topmost_atoms_μB": {"Mn": 1.02}, "their_moment_within_spheres_in_the_crystal_μB": {"Mn": 1.56}}, "structure": {"cell": {"a": 8.338, "b": 10.185, "c": 5.011}, "sites": [["Ca", "4c", 0, 0.1078, 0.25], ["Ca", "8g", 0.2124, 0.384, 0.25], ["Mn", "4c", 0, 0.6995, 0.25], ["N", "4c", 0, 0.8745, 0.25], ["N", "8g", 0.1921, 0.6255, 0.25]], "relaxed_in": "r²SCAN", "starting_structure": "a calculated one from the Materials Project", "slab": {"atoms": 56, "thickness_A": 20.0, "surface_cell": {"a": 6.58, "b": 6.58, "gamma": 101.4}}}, "ground_state": {"method": "r²SCAN", "program": "dft", "energy_above_hull_meV_per_atom": 0, "magnetic_order": "antiferromagnetic"}, "notes_on_the_results": {"notes": ["The remaining notes are on the crystal's structure and ground state.", "Without a U, the gap in r²SCAN of a compound with moments on an open d shell can be several times too narrow."]}, "run_times": {"this_property": ["The learned potential PET-OMat, first guess at the structure, which DFT may not use (14 atoms): 11 s on 4 vCPUs (AMD EPYC).", "The learned potential PET-OMat, screening and relaxations of candidate slabs, 3 runs (at most 96 atoms): from 48 s (1 face) to 6.2 min (12 faces) on 16 vCPUs (AMD EPYC), summing to 8.6 min.", "r²SCAN relaxation in a fixed cell, 6 runs (spin-polarised, cell with vacuum): from 56 s (56 atoms, 15 k-points, 4 steps) to 2.7 min (70 atoms, 12 k-points, 5 steps) on 16 vCPUs (AMD EPYC), summing to 9.6 min.", "r²SCAN single point, 12 runs (spin-polarised): from 16 s (14 atoms, 175 k-points) to 2.5 min (70 atoms, 20 k-points, cell with vacuum) on 16 vCPUs (AMD EPYC), summing to 12 min.", "r²SCAN single point with band energies, 3 runs (spin-polarised, cell with vacuum): from 1.8 min (56 atoms, 24 k-points, bands at 22 k-points) to 5.0 min (70 atoms, 20 k-points, bands at 20 k-points) on 16 vCPUs (AMD EPYC), summing to 9.4 min.", "r²SCAN single point with band energies, 2 runs (14 atoms, bands at 1 k-point, spin-polarised): 20 s (36 k-points) and 36 s (90 k-points) on 4 vCPUs (AMD EPYC).", "HSE06 single point with band energies (14 atoms, 36 k-points, bands at 2 k-points, spin-polarised): 32 s on 16 vCPUs (AMD EPYC).", "HSE06 single point, 3 runs (42 atoms, spin-polarised, cell with vacuum): from 2.6 min (6 k-points) to 3.5 min (8 k-points) on 16 vCPUs (AMD EPYC), summing to 9.4 min.", "Together these used 13 vCPU-hours.", "These runs were for 3 cuts of its faces together."]}}